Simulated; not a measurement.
{"formula": "Sr2ZnBiAs", "space_group": "Cmc2_1", "property": "spin–orbit splittings at the band edges", "method": {"name": "r²SCAN with spin–orbit coupling", "program": "dft", "known_error": "In our tests on 11 semiconductors with no atom heavier than tellurium, r²SCAN's split-off energies were typically 5% under the measured ones (in Carrier and Wei, arXiv:cond-mat/0403409), while its gaps are usually too narrow, and its spin splittings have had only one test against measurement (Sakano et al., arXiv:1205.3005)."}, "notes": ["The bands, and so the gap, were made self-consistent with spin–orbit coupling, with no atom moved.", "Coordinates of k are in the reciprocal axes of the conventional cell.", "The remaining notes are on the crystal's structure and ground state.", "The ground state's two gaps alone don't show whether spin–orbit coupling has inverted the bands.", "Without spin–orbit coupling, the gap in r²SCAN+rVV10 of a compound of Pb, Bi or Po can be far wider than the real one, as it is in PbTe and Bi₂Te₃.", "With spin–orbit coupling a gap in r²SCAN+rVV10 is usually too narrow, unless the bands are inverted, so it needn't be nearer the real one than the gap without."], "caution": "Some of these results are doubtful; see the notes after them.", "structure": {"cell": {"a": 4.458, "b": 18.652, "c": 7.344}, "sites": [["Sr", "4a", 0, 0.0098, 0], ["Sr", "4a", 0, 0.1928, 0.246], ["Zn", "4a", 0, 0.3733, 0.07], ["Bi", "4a", 0, 0.166, 0.7514], ["As", "4a", 0, 0.4284, 0.7709]], "relaxed_in": "r²SCAN+rVV10", "starting_structure": "a calculated one from the Open Quantum Materials Database"}, "values": {"r²SCAN_gap_without_the_coupling_eV": 0.36, "r²SCAN_gap_with_the_coupling_eV": 0.15, "valence_top_at": "near k = (0.01, 0, 0)", "conduction_bottom_at": "near k = (0.47, 0, 0)", "valence_spin_splitting_meV": 98, "valence_spin_splitting_coefficient_α_eV_Å": 2.6, "conduction_spin_splitting_meV": 5}, "ground_state": {"method": "r²SCAN+rVV10", "program": "dft", "energy_above_hull_meV_per_atom": 3, "magnetic_order": "none"}, "notes_on_the_results": {"notes": ["In so narrow a gap the coupling may have inverted the bands, which this calculation doesn't check.", "r²SCAN's gap with the coupling, 0.15 eV, is well under HSE06's with spin–orbit coupling, 0.33, which can make the spin splittings many times too large.", "Without the coupling, the valence edge at Γ has three levels within 757 meV. With it, the second pair of levels there lies 534 meV lower than the first, and the third 943 meV lower. The closest fit to one threefold level has a split-off energy of 458 meV. That doesn't count as a value, since levels so far apart may be unrelated, and fit by chance.", "Without the coupling, the conduction edge isn't a threefold level that lies clear of the other bands, so it gets no split-off energy.", "Spins at the valence edge: the band's two branches lie 98 meV apart. The edge lies 0.020 Å⁻¹ from Γ, where time reversal makes them meet, and 29 meV higher than the band there. Near Γ they part by 2αk, with a linear coefficient α of 2.61 eV Å along [1 0 0], 0.27 along [0 1 0], and next to nothing at right angles to both. The spins keep mostly to one axis, along [0 1 0]. Their component along it makes up 100% of their squared length, with each direction of k weighted by its splitting squared. Rashba's pattern makes up 57% of the spins' squared length, with the same weights.", "Spins at the conduction edge: the band's two branches lie 5.1 meV apart. The edge lies 0.173 Å⁻¹ from the zone-boundary point k = (0.5, 0.5, 0), where time reversal makes them meet, and 46 meV lower than the band there. That is more than the splitting, so the edge has been moved by something else, and no linear coefficient describes it. Close to that point the band's branches part by 2αk, with α of 0.28 eV Å roughly along [1 0 0] and next to nothing across it, which doesn't count as the edge's.", "The remaining notes are on the crystal's structure and ground state.", "The crystal's relaxation moved far from the starting structure."]}, "run_times": {"this_property": ["r²SCAN single point, 2 runs (10 atoms): 12 s (36 k-points) and 22 s (120 k-points) on 4 vCPUs (AMD EPYC).", "r²SCAN single point with band energies (10 atoms, 120 k-points, bands at 102 k-points): 19 s on 16 vCPUs (AMD EPYC).", "r²SCAN single point with band energies, 3 runs (10 atoms, 120 k-points): from 25 s (bands at 11 k-points) to 32 s (bands at 15 k-points) on 4 vCPUs (AMD EPYC), summing to 82 s.", "r²SCAN+SOC single point with band energies (10 atoms, 48 k-points, with a search for the band edges over many further k-points): 56 s on 16 vCPUs (AMD EPYC).", "Together these used 28 vCPU-minutes."]}}